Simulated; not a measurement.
{"formula": "Tl2Y2ZrSe6", "space_group": "C2/m", "property": "refractive index and optical absorption", "method": {"name": "r²SCAN+rVV10 by independent particles, moved to HSE06's gap, without excitons, local fields, phonons or spin–orbit coupling", "program": "dft", "known_error": "In our tests on 54 crystals with direct gaps over 1.2 eV, it missed the refractive index measured below the gap by 3% on average, while Abbe numbers were about a quarter too high, and absorption near the edge was often only half the measured."}, "notes": ["If p, d or f levels of Tl form a band edge, spin–orbit coupling mixes them, which can brighten a weak or forbidden transition, though not one that parity forbids, and can shrink the spread between polarisations.", "The onsets share the error of HSE06's gap. In our tests on 150 semiconductors to which it gave 1 to 4 eV, HSE06 missed the measured gap by 0.3 eV on average, and was up to about 1 eV too narrow in ionic ones.", "Coordinates of k are in the reciprocal axes of the conventional cell.", "The remaining notes are on the crystal's structure and ground state.", "Without spin–orbit coupling, a narrow gap in r²SCAN+rVV10 of a compound of Sb, Te, Hg or Tl can be too wide as well as too narrow."], "caution": "Some of these results are doubtful; see the notes after them.", "structure": {"cell": {"a": 6.987, "b": 12.072, "c": 8.06, "beta": 107.29}, "sites": [["Tl", "4g", 0, 0.1699, 0], ["Y", "4h", 0, 0.3326, 0.5], ["Zr", "2c", 0, 0, 0.5], ["Se", "4i", 0.2482, 0, 0.2957], ["Se", "8j", 0.2299, 0.1581, 0.7036]], "relaxed_in": "r²SCAN+rVV10", "starting_structure": "a calculated one from the Alexandria database"}, "values": {"refractive_index_at_long_wavelengths": 2.73, "electronic_permittivity": 7.46, "refractive_index_at_589_nm": 3.15, "refractive_index_at_589_nm_by_polarisation": {"nearly perpendicular to the bc plane": 3.02, "along b": 3.15, "at 8° from c": 3.27}, "birefringence_at_long_wavelengths": 0.068, "birefringence_at_589_nm": 0.257, "abbe_number": null, "onset_of_direct_absorption_at_1_per_μm_eV": 2.22, "onset_above_band_gap_eV": 0.7, "onset_of_direct_absorption_at_10_per_μm_eV": 2.74, "direct_absorption_at_589_nm_per_μm": 0, "efficiency_of_an_ideal_solar_cell_0.5_μm_thick_by_direct_absorption_percent": 11.6}, "ground_state": {"method": "r²SCAN+rVV10", "program": "dft", "energy_above_hull_meV_per_atom": 18, "magnetic_order": "none"}, "notes_on_the_results": {"notes": ["Every transition is moved up by 0.42 eV, which makes the least direct gap 2.13 eV, as in HSE06. The band gap in HSE06 is 1.52 eV, and without phonons nothing is absorbed between the two.", "The transition across r²SCAN+rVV10's least direct gap, at the zone-boundary point k = (0, 0, 0.5), is weak: its Kane energy 2|p|²/m is 0.58 eV, as a mean over polarisations. The first transition at that point whose mean Kane energy is 1 eV or more lies 0.66 eV higher.", "Some polarisation reaches 1 per μm at 2.14 eV, and at 2.48 eV all of them do, a spread of 0.34 eV. The first polarisation lies nearly perpendicular to the ab plane and the last at 9° from a, 78° apart.", "Up to 9 eV, the mean ε₂, smoothed by 0.1 eV, has peaks of 9.4 at 3.3 eV and 11 at 5.4 eV.", "The mean index rises by 0.4079 from 656 to 486 nm, for an Abbe number of 5.3, which doesn't count, since the crystal absorbs at or near those wavelengths.", "Sunlight (AM1.5G) offers 28.4 mA/cm² above the band gap of 1.52 eV, of which a film 500 nm thick on a mirror, with no reflection at its front, absorbs 10.5 by direct transitions. With only the radiative loss of a perfect absorber with that gap, a film's efficiency would be 11.6%. With so indirect a gap a real film also absorbs with a phonon's help, as silicon does, and could be far more efficient.", "Spin–orbit coupling, which is left out, narrows the least direct gap by 0.08 eV, and may move the onsets by as much. The absorption at 589 nm could then be much stronger."]}, "run_times": {"this_property": ["HSE06 single point with band energies (11 atoms, 48 k-points, bands at 5 k-points): 43 s on 16 vCPUs (Intel Xeon).", "r²SCAN+rVV10 single point with independent-particle optics (11 atoms, 63 k-points, 151 bands, k·p interpolation between the k-points): 2.4 min on 4 vCPUs (Intel Xeon).", "r²SCAN+rVV10 single point with independent-particle optics (11 atoms, 63 k-points, 1 k-point for the optics, 36 empty bands): 44 s on 4 vCPUs (Intel Xeon).", "Together these used 24 vCPU-minutes."]}}